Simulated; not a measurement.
{"series": "Ions by the loss of Cl from MCl(OH)2, in the gas", "what_changes": "the central atom, M", "about": "These values are gathered from the members' own records, and the series may have further members that aren't given here. A pair of members is compared in the methods that have both. The methods disagree on it if two put it in opposite orders, each by more than any stated margin, and it's otherwise too close to tell if one is within that margin. Signs are counted likewise. A percentage is null where the mean size is within the margin. Agreement between methods doesn't show that they're right.", "quantities": [{"quantity": "the threshold at 0 K of dissociative attachment, with the electron on what is lost, in eV", "methods_and_checks": ["A threshold is the least energy that an electron has to bring for the parts at rest, with no barrier or resonance calculated, and a negative one means that the step gives out energy. Single points in PySCF, in a triple-zeta basis with diffuse functions (quadruple zeta for CCSD(T)), on ωB97X-D3(BJ) structures, with a shared spin–orbit shift and, unless the value is vertical, zero-point energy. A member may never have been made. Each ion has the lowest form that any start reached. Other isomers weren't searched for, and may lie lower. Thresholds of attachment aren't checked against measurements."], "members": [{"member": "e⁻ + TiCl(OH)2 → Ti(OH)2 + Cl⁻", "ωB97M-V": 1.26, "PBE0-D3(BJ)": 1.3, "r²SCAN-D4": 1.4, "B2GP-PLYP-D3(BJ)": 1.31, "CCSD(T)": 1.41}, {"member": "e⁻ + ZrCl(OH)2 → Zr(OH)2 + Cl⁻", "note": "The methods disagree on the spin of Zr(OH)2: the singlet is lower in ωB97M-V, by up to 0.05 eV. The relaxed Zr(OH)2 is taken as the triplet in every method.", "ωB97M-V": 1.93, "PBE0-D3(BJ)": 1.88, "r²SCAN-D4": 1.89, "B2GP-PLYP-D3(BJ)": 1.98, "CCSD(T)": 1.96}, {"member": "e⁻ + HfCl(OH)2 → Hf(OH)2 + Cl⁻", "ωB97M-V": 1.45, "PBE0-D3(BJ)": 1.74, "r²SCAN-D4": 2.08, "B2GP-PLYP-D3(BJ)": 1.61, "CCSD(T)": 1.45}, {"member": "e⁻ + BCl(OH)2 → B(OH)2 + Cl⁻", "ωB97M-V": 1.71, "PBE0-D3(BJ)": 1.63, "r²SCAN-D4": 1.53, "B2GP-PLYP-D3(BJ)": 1.62, "CCSD(T)": 1.67}, {"member": "e⁻ + AlCl(OH)2 → Al(OH)2 + Cl⁻", "ωB97M-V": 1.59, "PBE0-D3(BJ)": 1.44, "r²SCAN-D4": 1.43, "B2GP-PLYP-D3(BJ)": 1.54, "CCSD(T)": 1.59}, {"member": "e⁻ + GaCl(OH)2 → Ga(OH)2 + Cl⁻", "ωB97M-V": 0.68, "PBE0-D3(BJ)": 0.69, "r²SCAN-D4": 0.63, "B2GP-PLYP-D3(BJ)": 0.74, "CCSD(T)": 0.8}, {"member": "e⁻ + InCl(OH)2 → In(OH)2 + Cl⁻", "ωB97M-V": 0.2, "PBE0-D3(BJ)": 0.17, "r²SCAN-D4": 0.1, "B2GP-PLYP-D3(BJ)": 0.2, "CCSD(T)": 0.26}, {"member": "e⁻ + SiCl(OH)2 → Si(OH)2 + Cl⁻", "ωB97M-V": -1.01, "PBE0-D3(BJ)": -0.63, "r²SCAN-D4": -0.52, "B2GP-PLYP-D3(BJ)": -0.8, "CCSD(T)": -0.87}, {"member": "e⁻ + GeCl(OH)2 → Ge(OH)2 + Cl⁻", "ωB97M-V": -1.8, "PBE0-D3(BJ)": -1.55, "r²SCAN-D4": -1.5, "B2GP-PLYP-D3(BJ)": -1.7, "CCSD(T)": -1.74}, {"member": "e⁻ + SnCl(OH)2 → Sn(OH)2 + Cl⁻", "ωB97M-V": -1.77, "PBE0-D3(BJ)": -1.6, "r²SCAN-D4": -1.55, "B2GP-PLYP-D3(BJ)": -1.79, "CCSD(T)": -1.78}], "agreement": {"margin": 0.05, "all methods": {"on_each_member's_sign": {"agree": 10, "disagree": 0}, "on_each_pair's_order": {"agree": 39, "disagree": 3, "too_close_to_tell": 3}}, "PBE0-D3(BJ) against ωB97M-V": {"on_each_member's_sign": {"agree": 10, "disagree": 0}, "on_each_pair's_order": {"agree": 42, "disagree": 2, "too_close_to_tell": 1}, "mean_difference": 0.083, "mean_absolute_difference_as_percent_of_the_mean_size": 10.8, "mean_absolute_difference_in_changes_between_members_as_percent_of_their_mean_size": 12.6}, "r²SCAN-D4 against ωB97M-V": {"on_each_member's_sign": {"agree": 10, "disagree": 0}, "on_each_pair's_order": {"agree": 40, "disagree": 3, "too_close_to_tell": 2}, "mean_difference": 0.125, "mean_absolute_difference_as_percent_of_the_mean_size": 17.2, "mean_absolute_difference_in_changes_between_members_as_percent_of_their_mean_size": 19.7}, "B2GP-PLYP-D3(BJ) against ωB97M-V": {"on_each_member's_sign": {"agree": 10, "disagree": 0}, "on_each_pair's_order": {"agree": 42, "disagree": 1, "too_close_to_tell": 2}, "mean_difference": 0.047, "mean_absolute_difference_as_percent_of_the_mean_size": 5.9, "mean_absolute_difference_in_changes_between_members_as_percent_of_their_mean_size": 6.6}, "CCSD(T) against ωB97M-V": {"on_each_member's_sign": {"agree": 10, "disagree": 0}, "on_each_pair's_order": {"agree": 43, "disagree": 0, "too_close_to_tell": 2}, "mean_difference": 0.051, "mean_absolute_difference_as_percent_of_the_mean_size": 4.6, "mean_absolute_difference_in_changes_between_members_as_percent_of_their_mean_size": 4.7}}}, {"quantity": "the threshold at 0 K of dissociative ionisation, in eV", "methods_and_checks": ["A threshold is the least energy that an electron has to bring for the parts at rest, with no barrier or resonance calculated, and a negative one means that the step gives out energy. Single points in PySCF, in a triple-zeta basis with diffuse functions (quadruple zeta for CCSD(T)), on ωB97X-D3(BJ) structures, with a shared spin–orbit shift and, unless the value is vertical, zero-point energy. A member may never have been made. Each ion has the lowest form that any start reached. Other isomers weren't searched for, and may lie lower. The check that follows covers only the members that are marked as within it. On 16 measured thresholds of dissociative ionisation (of halomethanes, three hydrides and three carbonyls), ωB97M-V is off by a mean of 0.25 eV (2.1%), which passes the limit of 3% that was set beforehand, as do its trends."], "members": [{"member": "e⁻ + ZrCl(OH)2 → Zr(OH)2⁺ + Cl + 2 e⁻", "ωB97M-V": 11.56, "PBE0-D3(BJ)": 11.52, "r²SCAN-D4": 11.57, "B2GP-PLYP-D3(BJ)": 11.61, "CCSD(T)": 11.63}, {"member": "e⁻ + HfCl(OH)2 → Hf(OH)2⁺ + Cl + 2 e⁻", "ωB97M-V": 11.7, "PBE0-D3(BJ)": 11.63, "r²SCAN-D4": 11.76, "B2GP-PLYP-D3(BJ)": 11.67, "CCSD(T)": 11.71}, {"member": "e⁻ + BCl(OH)2 → B(OH)2⁺ + Cl + 2 e⁻", "ωB97M-V": 11.93, "PBE0-D3(BJ)": 12.0, "r²SCAN-D4": 12.02, "B2GP-PLYP-D3(BJ)": 11.88, "CCSD(T)": 12.0}, {"member": "e⁻ + AlCl(OH)2 → Al(OH)2⁺ + Cl + 2 e⁻", "note": "Al(OH)2⁺ keeps 2 imaginary modes, of up to 89i cm⁻¹, which pushing the atoms that way didn't remove.", "ωB97M-V": 12.32, "PBE0-D3(BJ)": 12.35, "r²SCAN-D4": 12.42, "B2GP-PLYP-D3(BJ)": 12.27, "CCSD(T)": 12.36}, {"member": "e⁻ + GaCl(OH)2 → Ga(OH)2⁺ + Cl + 2 e⁻", "ωB97M-V": 12.03, "PBE0-D3(BJ)": 12.02, "r²SCAN-D4": 12.12, "B2GP-PLYP-D3(BJ)": 11.99, "CCSD(T)": 12.09}, {"member": "e⁻ + InCl(OH)2 → In(OH)2⁺ + Cl + 2 e⁻", "ωB97M-V": 11.48, "PBE0-D3(BJ)": 11.41, "r²SCAN-D4": 11.48, "B2GP-PLYP-D3(BJ)": 11.42, "CCSD(T)": 11.49}, {"member": "e⁻ + SiCl(OH)2 → Si(OH)2⁺ + Cl + 2 e⁻", "ωB97M-V": 11.7, "PBE0-D3(BJ)": 11.83, "r²SCAN-D4": 11.84, "B2GP-PLYP-D3(BJ)": 11.7, "CCSD(T)": 11.8}, {"member": "e⁻ + GeCl(OH)2 → Ge(OH)2⁺ + Cl + 2 e⁻", "ωB97M-V": 11.51, "PBE0-D3(BJ)": 11.55, "r²SCAN-D4": 11.59, "B2GP-PLYP-D3(BJ)": 11.49, "CCSD(T)": 11.56}, {"member": "e⁻ + SnCl(OH)2 → Sn(OH)2⁺ + Cl + 2 e⁻", "ωB97M-V": 11.29, "PBE0-D3(BJ)": 11.25, "r²SCAN-D4": 11.29, "B2GP-PLYP-D3(BJ)": 11.22, "CCSD(T)": 11.31}], "agreement": {"margin": 0.05, "all methods": {"on_each_member's_sign": {"agree": 9, "disagree": 0}, "on_each_pair's_order": {"agree": 32, "disagree": 0, "too_close_to_tell": 4}}, "PBE0-D3(BJ) against ωB97M-V": {"on_each_member's_sign": {"agree": 9, "disagree": 0}, "on_each_pair's_order": {"agree": 32, "disagree": 0, "too_close_to_tell": 4}, "mean_difference": 0.00444, "mean_absolute_difference_as_percent_of_the_mean_size": 0.5, "mean_absolute_difference_in_changes_between_members_as_percent_of_their_mean_size": 21.5}, "r²SCAN-D4 against ωB97M-V": {"on_each_member's_sign": {"agree": 9, "disagree": 0}, "on_each_pair's_order": {"agree": 33, "disagree": 0, "too_close_to_tell": 3}, "mean_difference": 0.0633, "mean_absolute_difference_as_percent_of_the_mean_size": 0.5, "mean_absolute_difference_in_changes_between_members_as_percent_of_their_mean_size": 15.6}, "B2GP-PLYP-D3(BJ) against ωB97M-V": {"on_each_member's_sign": {"agree": 9, "disagree": 0}, "on_each_pair's_order": {"agree": 33, "disagree": 0, "too_close_to_tell": 3}, "mean_difference": -0.03, "mean_absolute_difference_as_percent_of_the_mean_size": 0.4, "mean_absolute_difference_in_changes_between_members_as_percent_of_their_mean_size": 11.0}, "CCSD(T) against ωB97M-V": {"on_each_member's_sign": {"agree": 9, "disagree": 0}, "on_each_pair's_order": {"agree": 33, "disagree": 0, "too_close_to_tell": 3}, "mean_difference": 0.0478, "mean_absolute_difference_as_percent_of_the_mean_size": 0.4, "mean_absolute_difference_in_changes_between_members_as_percent_of_their_mean_size": 9.8}}}, {"quantity": "the threshold at 0 K of dissociative attachment, with the electron on what remains, in eV", "methods_and_checks": ["A threshold is the least energy that an electron has to bring for the parts at rest, with no barrier or resonance calculated, and a negative one means that the step gives out energy. Single points in PySCF, in a triple-zeta basis with diffuse functions (quadruple zeta for CCSD(T)), on ωB97X-D3(BJ) structures, with a shared spin–orbit shift and, unless the value is vertical, zero-point energy. A member may never have been made. Each ion has the lowest form that any start reached. Other isomers weren't searched for, and may lie lower. Thresholds of attachment aren't checked against measurements."], "members": [{"member": "e⁻ + ZrCl(OH)2 → Zr(OH)2⁻ + Cl", "ωB97M-V": 4.86, "PBE0-D3(BJ)": 4.96, "r²SCAN-D4": 5.05, "B2GP-PLYP-D3(BJ)": 4.91, "CCSD(T)": 4.75}, {"member": "e⁻ + HfCl(OH)2 → Hf(OH)2⁻ + Cl", "ωB97M-V": 4.93, "PBE0-D3(BJ)": 5.0, "r²SCAN-D4": 5.17, "B2GP-PLYP-D3(BJ)": 4.98, "CCSD(T)": 4.82}, {"member": "e⁻ + BCl(OH)2 → B(OH)2⁻ + Cl", "ωB97M-V": 4.73, "PBE0-D3(BJ)": 4.81, "r²SCAN-D4": 4.83, "B2GP-PLYP-D3(BJ)": 4.73, "CCSD(T)": 4.63}, {"member": "e⁻ + AlCl(OH)2 → Al(OH)2⁻ + Cl", "ωB97M-V": 3.68, "PBE0-D3(BJ)": 3.64, "r²SCAN-D4": 3.78, "B2GP-PLYP-D3(BJ)": 3.71, "CCSD(T)": 3.65}, {"member": "e⁻ + GaCl(OH)2 → Ga(OH)2⁻ + Cl", "ωB97M-V": 2.17, "PBE0-D3(BJ)": 2.27, "r²SCAN-D4": 2.27, "B2GP-PLYP-D3(BJ)": 2.24, "CCSD(T)": 2.22}, {"member": "e⁻ + InCl(OH)2 → In(OH)2⁻ + Cl", "ωB97M-V": 1.39, "PBE0-D3(BJ)": 1.42, "r²SCAN-D4": 1.41, "B2GP-PLYP-D3(BJ)": 1.29, "CCSD(T)": 1.32}, {"member": "e⁻ + GeCl(OH)2 → Ge(OH)2⁻ + Cl", "ωB97M-V": 1.75, "PBE0-D3(BJ)": 1.83, "r²SCAN-D4": 1.89, "B2GP-PLYP-D3(BJ)": 1.77, "CCSD(T)": 1.73}, {"member": "e⁻ + SnCl(OH)2 → Sn(OH)2⁻ + Cl", "ωB97M-V": 1.3, "PBE0-D3(BJ)": 1.35, "r²SCAN-D4": 1.42, "B2GP-PLYP-D3(BJ)": 1.23, "CCSD(T)": 1.21}], "agreement": {"margin": 0.05, "all methods": {"on_each_member's_sign": {"agree": 8, "disagree": 0}, "on_each_pair's_order": {"agree": 26, "disagree": 0, "too_close_to_tell": 2}}, "PBE0-D3(BJ) against ωB97M-V": {"on_each_member's_sign": {"agree": 8, "disagree": 0}, "on_each_pair's_order": {"agree": 27, "disagree": 0, "too_close_to_tell": 1}, "mean_difference": 0.0587, "mean_absolute_difference_as_percent_of_the_mean_size": 2.2, "mean_absolute_difference_in_changes_between_members_as_percent_of_their_mean_size": 2.7}, "r²SCAN-D4 against ωB97M-V": {"on_each_member's_sign": {"agree": 8, "disagree": 0}, "on_each_pair's_order": {"agree": 27, "disagree": 0, "too_close_to_tell": 1}, "mean_difference": 0.126, "mean_absolute_difference_as_percent_of_the_mean_size": 4.1, "mean_absolute_difference_in_changes_between_members_as_percent_of_their_mean_size": 4.0}, "B2GP-PLYP-D3(BJ) against ωB97M-V": {"on_each_member's_sign": {"agree": 8, "disagree": 0}, "on_each_pair's_order": {"agree": 28, "disagree": 0}, "mean_difference": 0.00625, "mean_absolute_difference_as_percent_of_the_mean_size": 1.6, "mean_absolute_difference_in_changes_between_members_as_percent_of_their_mean_size": 3.7}, "CCSD(T) against ωB97M-V": {"on_each_member's_sign": {"agree": 8, "disagree": 0}, "on_each_pair's_order": {"agree": 28, "disagree": 0}, "mean_difference": -0.06, "mean_absolute_difference_as_percent_of_the_mean_size": 2.3, "mean_absolute_difference_in_changes_between_members_as_percent_of_their_mean_size": 3.4}}}]}